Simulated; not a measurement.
{"formula": "PbAm2Si2S8", "space_group": "Cc", "property": "Bader charges", "method": {"name": "r²SCAN, with Bader's analysis of the density", "program": "our DFT code", "known_error": "In our tests on over 100 crystals, our DFT code's and VASP's mean charges of an element differed by 0.01 e in the median, and by about 0.3 e at most, in perchlorates, where our DFT code's match a calculation with all the electrons."}, "notes": ["Sites are numbered by element in the order of the structure's list, and are given only where an element's atoms differ by 0.05 e or more.", "A Bader charge is not an oxidation state: in a salt it's usually smaller, and in an alloy it also counts how the atoms share the space.", "Our own script averages the atoms' charges, and gives any maximum of the density on a bond between two like atoms of a non-metal or metalloid to those atoms.", "The values leave out spin–orbit coupling.", "The remaining notes are on the crystal's structure and ground state.", "Nearly all the compounds of Am from which the hull is built are copies of like elements' compounds, so a missing competing phase is likelier than usual.", "A partly filled 5f shell has several states in r²SCAN, and a calculation can end in one that is up to 0.1 eV per atom above the lowest, with another gap and another ranking of the magnetic orders. In our tests against measurement, r²SCAN bound trivalent americium too weakly, by about 0.8 eV for each Am atom, and tetravalent by 0.4. So it can make americium divalent where it really isn't.", "The ground state's moments on americium are the spins alone, without the orbital moments that spin–orbit coupling brings. In trivalent americium, the usual kind, the orbital moment cancels the spin, so americium may really have no moment.", "r²SCAN puts the filled 5f levels of americium too high and the empty ones too low, so the real gap may be much wider than r²SCAN's.", "r²SCAN can choose the wrong magnetic order, or give one to a crystal that really has none."], "structure": {"cell": {"a": 15.425, "b": 9.115, "c": 10.079, "beta": 118.94}, "sites": [["Pb", "4a", 0, 0.0824, 0], ["Am", "4a", 0.1637, 0.4453, 0.4859], ["Am", "4a", 0.3172, 0.0995, 0.9872], ["Si", "4a", 0.072, 0.266, 0.7154], ["Si", "4a", 0.2526, 0.2385, 0.2631], ["S", "4a", 0.0933, 0.0556, 0.8166], ["S", "4a", 0.109, 0.3299, 0.1726], ["S", "4a", 0.219, 0.3493, 0.7972], ["S", "4a", 0.2492, 0.0197, 0.1899], ["S", "4a", 0.3214, 0.2402, 0.5029], ["S", "4a", 0.3262, 0.3665, 0.1703], ["S", "4a", 0.4931, 0.0957, 0.2869], ["S", "4a", 0.4959, 0.2352, 0.975]], "relaxed_in": "r²SCAN", "starting_structure": "a guess, made by putting other elements into another crystal's structure, with its cell estimated from like compounds, by learned potentials and a fit to DFT's volumes"}, "values": {"mean_charges_e": {"Pb": 1.18, "Am": 1.85, "Si": 2.71, "S": -1.29}, "charges_of_unlike_sites_e": {"S1": -1.23, "S2": -1.27, "S3": -1.3, "S4": -1.29, "S5": -1.32, "S6": -1.27, "S7": -1.3, "S8": -1.32}, "mean_basin_volumes_Å3": {"Pb": 25.4, "Am": 20.7, "Si": 5.4, "S": 29.1}}, "ground_state": {"method": "r²SCAN", "program": "our DFT code", "energy_above_hull_meV_per_atom": 0, "magnetic_order": "ferromagnetic"}, "run_times": {"this_property": ["Our DFT code, r²SCAN single point with Bader charges (26 atoms, 72 k-points, spin-polarised): 4.2 min on 16 vCPUs (Intel Xeon)."]}}